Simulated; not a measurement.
{"formula": "Bi4CoFe3O12", "space_group": "P1", "property": "band gap", "method": {"name": "HSE06, without phonons or spin–orbit coupling, but for the values that name the coupling", "program": "dft", "known_error": "In our tests on 44 magnetic insulators of 3d metals, HSE06 missed the measured gap, mostly an edge of absorption, by 0.7 eV on average, and was usually too wide."}, "notes": ["Excitations within a partly filled d shell can absorb light far below this gap.", "That is with the moments along c, and is only an estimate, since a magnet's band edges may be other states in the two methods.", "The remaining notes are on the crystal's structure and ground state.", "r²SCAN+U can choose the wrong magnetic order, or give one to a crystal that really has none."], "caution": "The crystal's structure or ground state is in some doubt; see the notes after the results.", "values": {"band_gap_eV": 3.03, "gap_type": null, "least_direct_gap_eV": null, "band_gap_with_spin_orbit_eV": 2.9, "sizes_of_the_largest_moments_within_atomic_spheres_μB": {"Fe": 3.81, "Co": 2.82, "O": 0.36}}, "structure": {"cell": {"a": 5.992, "b": 5.309, "c": 9.816, "alpha": 75.17, "beta": 86.23, "gamma": 63.46}, "sites": [["Bi", "1a", 0, 0, 0], ["Bi", "1a", 0.2527, 0.2583, 0.2528], ["Bi", "1a", 0.523, 0.4577, 0.5037], ["Bi", "1a", 0.7637, 0.7062, 0.7566], ["Co", "1a", 0.6628, 0.6189, 0.0914], ["Fe", "1a", 0.173, 0.1101, 0.5898], ["Fe", "1a", 0.4185, 0.3517, 0.8379], ["Fe", "1a", 0.9223, 0.8813, 0.3381], ["O", "1a", 0.1457, 0.469, 0.431], ["O", "1a", 0.1499, 0.9776, 0.4249], ["O", "1a", 0.1139, 0.4327, -0.0834], ["O", "1a", 0.3763, 0.7163, 0.1721], ["O", "1a", 0.406, 0.2023, 0.6751], ["O", "1a", 0.3896, 0.701, 0.6855], ["O", "1a", 0.6206, 1.0342, 0.4208], ["O", "1a", 0.6481, 0.4431, 0.9323], ["O", "1a", 0.652, 0.9401, 0.9292], ["O", "1a", 0.8979, 0.7117, 0.1812], ["O", "1a", 0.9067, 0.2086, 0.175], ["O", "1a", 0.8663, 0.2407, 0.6706]], "relaxed_in": "r²SCAN+U (U = 2.3 eV on Co and 2.5 eV on Fe)", "starting_structure": "a calculated one from the Materials Project"}, "ground_state": {"method": "r²SCAN+U", "program": "dft", "energy_above_hull_meV_per_atom": 18, "band_gap_eV": 2.15, "band_gap_with_spin_orbit_eV": 2.02, "magnetic_order": "antiferromagnetic", "kind_of_order_is_decided_in_this_method": false}, "notes_on_the_results": {"notes": ["Whether the gap is direct is left open, since the calculated cell, of 40 atoms, is nearly 8 copies of a smaller one, whose bands it folds together.", "The gap with spin–orbit coupling is HSE06's, less the 0.13 eV that the coupling takes from the gap in r²SCAN+U on this structure.", "The remaining notes are on the crystal's structure and ground state.", "The crystal's relaxation moved far from the starting structure.", "The ground state's band edges weren't searched for again with spin–orbit coupling, so its gap with that may be too wide."]}, "run_times": {"this_property": ["HSE06 single point with band energies (40 atoms, 16 k-points, bands at 5 k-points, spin-polarised): 5.9 min on 32 vCPUs (Intel Xeon)."]}}